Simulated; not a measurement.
{"formula": "Ca6In2O", "space_group": "Fm-3m", "property": "core-level shift in X-ray photoemission", "of": {"line": "O 1s", "reference": "IrO₂, in space group 136"}, "method": {"name": "r²SCAN without spin–orbit coupling, with a core electron lifted to the Fermi level on one atom in a supercell of 36 atoms, and the valence electrons relaxed (ΔSCF). Our own script subtracts the reference crystal's result", "program": "VASP 6.6.1", "known_error": "Our only tests on magnets were ten lines of Fe, Co, Ni, NiO, Co₃Sn₂S₂, CuBi₂O₄ and VN (to which r²SCAN gives moments), of which divalent Cu's lay 1.5 eV below the measured one, and the others from 0.7 below to 0.4 above, while in ionic oxides without moments most lines were about 1 eV too high."}, "notes": ["The spins were started in the crystal's ferromagnetic order. The reference, IrO₂, is calculated with no moments allowed, so any shift includes what the moments themselves do.", "A positive shift is a higher binding energy than the reference's. The initial-state part is from the level's depth in the ground state, and the screening part is positive where the hole is screened less well than in the reference. Satellites, vibrations and surfaces are left out.", "The level's depth is from the crystal's own cell, and the screening part from two runs of the supercell with the same settings, with the hole and without. There the hole's atom is a species of its own, and the others may have softer PAW files.", "The reference was calculated at its measured structure.", "The remaining notes are on the crystal's structure and ground state.", "r²SCAN can give a metal moments that are too large, or that the real one lacks, and can choose the wrong order."], "structure": {"cell": {"a": 9.946}, "sites": [["Ca", "24e", 0.2406, 0, 0], ["In", "8c", 0.25, 0.25, 0.25], ["O", "4a", 0, 0, 0]], "relaxed_in": "r²SCAN", "starting_structure": "a calculated one from the Alexandria database"}, "values": {"binding_energy_from_the_fermi_level_eV": 530.66, "binding_energy_shift_eV": 0.66, "initial_state_part_eV": -0.14, "screening_part_eV": 0.81, "counted_from": "the Fermi level", "reference_counted_from": "the Fermi level"}, "ground_state": {"method": "r²SCAN", "program": "our DFT code", "energy_above_hull_meV_per_atom": 46, "magnetic_order": "ferromagnetic", "kind_of_order_is_decided_in_this_method": false}, "run_times": {"this_property": ["VASP, r²SCAN ground state with its core levels, 2 runs: 61 s (6 atoms, 1,408 k-points) and 16 min (9 atoms, 7×7×7 k-mesh, spin-polarised) on 16 vCPUs.", "VASP, r²SCAN ΔSCF core-level binding energy from a ground state and a core-hole run, 2 runs: 11 min (36 atoms, 32 k-points, spin-polarised) and 15 min (48 atoms, 75 k-points) on 16 vCPUs.", "Together these used 12 vCPU-hours.", "Its runs, timed or not, include those on its reference."]}}